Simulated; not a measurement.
{"formula": "Sr3Sn4Sb", "space_group": "I4/mcm", "property": "Bader charges", "method": {"name": "r²SCAN, with Bader's analysis of the density", "program": "our DFT code", "known_error": "In our tests on over 100 crystals, our DFT code's and VASP's mean charges of an element differed by 0.01 e in the median, and by about 0.3 e at most, in perchlorates, where our DFT code's match a calculation with all the electrons."}, "notes": ["A Bader charge is not an oxidation state: in a salt it's usually smaller, and in an alloy it also counts how the atoms share the space.", "Our own script averages the atoms' charges, and gives any maximum of the density on a bond between two like atoms of a non-metal or metalloid to those atoms.", "Electrons between the atoms, as in an electride, count as an atom's unless the density has a maximum there.", "The values leave out spin–orbit coupling.", "The remaining notes are on the crystal's structure and ground state.", "r²SCAN puts grey tin, the reference for Sn, about 0.1 eV per atom too far below white tin, the metal (against the real difference in Mehl et al., arXiv:2010.07168). So a metal's formation energy can be about 0.1 eV too high for each Sn atom, as our fit to measured intermetallics also finds, with a wide scatter. That changes its energy above the hull only where elemental Sn is a competing phase."], "values": {"mean_charges_e": {"Sr": 1.38, "Sn": -0.63, "Sb": -1.61}, "mean_basin_volumes_Å3": {"Sr": 21.0, "Sn": 36.8, "Sb": 47.3}}, "structure": {"cell": {"a": 8.968, "c": 12.803}, "sites": [["Sr", "4a", 0, 0, 0.25], ["Sr", "8h", 0.1666, 0.6666, 0], ["Sn", "16l", 0.1435, 0.6435, 0.3072], ["Sb", "4c", 0, 0, 0]], "relaxed_in": "r²SCAN", "starting_structure": "a calculated one, made by putting other elements into a structure from the Materials Project or the Crystallography Open Database and relaxing it with the learned potential PET-OMat"}, "ground_state": {"method": "r²SCAN", "program": "our DFT code", "energy_above_hull_meV_per_atom": 14, "magnetic_order": "none"}, "run_times": {"this_property": ["Our DFT code, r²SCAN single point with Bader charges (16 atoms, 200 k-points): 20 s on 16 vCPUs (AMD EPYC)."]}}